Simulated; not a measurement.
{"formula": "Ti2SbP", "space_group": "P6_3/mmc", "property": "optical response and colour of a metal", "method": {"name": "r²SCAN", "program": "dft", "known_error": "In our tests on 21 metals, its reflectance near 633 nm missed the measured one by 4 percentage points in the median, but by 19 to 28 in copper, TiN and AuAl₂, and in an earlier test by 38 in VN."}, "notes": ["The spectrum is that of independent particles, without local fields or spin–orbit coupling. The free electrons' damping isn't calculated, but taken as 0.1 eV. The transitions between bands are smeared by 0.1 eV, and their lifetimes, which would smooth peaks and dips, are left out.", "A reflectance is a flat surface's at normal incidence, and the colour is that of its mirror reflection in daylight. They and ε are means over polarisations. The film is free-standing and has that mean ε, and the sunlight is AM1.5G. The sphere is far smaller than the wavelength, and a value for a range is a mean over photon energy. The dip is the lowest clear local minimum from 390 to 750 nm, and its place is only rough.", "The lowest plasmon is taken as the first energy at which ε₁ rises through zero with an ε₂ under 2, or under 5 if that zero is sharp. The strongest peak of energy loss can lie far higher. Over 8 eV ε₁ often grazes zero, so the plasmon can be many eV wide, and another zero could have counted. Its energy hasn't been tested against measurement."], "structure": {"cell": {"a": 3.64, "c": 12.565}, "sites": [["Ti", "4f", "1/3", "2/3", 0.6006], ["Sb", "2c", "1/3", "2/3", 0.25], ["P", "2a", 0, 0, 0]], "relaxed_in": "r²SCAN", "starting_structure": "a calculated one from the Materials Project"}, "values": {"unscreened_plasma_energy_of_free_electrons_eV": 2.32, "polarisation_of_plasmon_and_onset": "none, as they are those of the mean ε", "lowest_plasmon_eV": 18.82, "interband_onset_eV": null, "reflectance_percent": {"450 nm": 49, "550 nm": 42, "633 nm": 46, "650 nm": 47}, "permittivity_at_633_nm": {"ε1": 3.8, "ε2": 15}, "dip_in_reflectance": {"wavelength_nm": 550, "reflectance_percent": 42}, "interband_ε2": {"0.5 eV": 55, "0.75 eV": 44, "1 eV": 35, "1.25 eV": 26, "1.5 eV": 22, "2 eV": 14, "3 eV": 20, "5 eV": 8.1}, "colour_CIELAB": {"L*": 72, "a*": 4, "b*": -6, "C*": 7}, "sunlight_absorbed_by_an_opaque_piece_percent": 48, "daylight_through_a_10_nm_film_percent": 31, "width_of_hyperbolic_range_eV": 0.0, "absorption_of_a_small_sphere_in_water_um2_per_um3": {"400 to 700 nm": 12, "700 to 1350 nm": 5.6}, "mean_interband_ε2_from_800_to_2500_nm": 35}, "ground_state": {"method": "r²SCAN", "program": "dft", "energy_above_hull_meV_per_atom": 0, "magnetic_order": "none"}, "notes_on_the_results": {"notes": ["The mean ε₁ first rises through zero at 0.32 eV, but with an ε₂ of 85 that is too damped to count as a plasmon. The lowest zero that is sharp, or has little loss, is the plasmon at 18.82 eV.", "Up to 8 eV, the mean ε₂ of the transitions between bands has a local peak of 21 at 2.9 eV. It is already over 1 at 0.3 eV, the lowest energy that is looked at, so no onset is given. A clear window, in which it stays under 1 just above the plasmon, is looked for only where the plasmon lies under 5 eV.", "At 633 nm, by axis, ε is 6.9 + 14i across c and −2.3 + 15i along c. Depending on the polarisation, it reflects 43% across c and 53% along c, a contrast of 10 points.", "The absorption of a small sphere of it in water has no strong, clear peak between 0.5 and 5 eV, but rises to 63 μm² per μm³ by 5 eV. The sphere's plasmon needs ε₁ near −3.5 and a small ε₂.", "From 0.90 eV to 2.10 eV, ε₁ is negative for one polarisation and positive for another, and that is the widest of several such stretches. But to count as hyperbolic it has to be larger in size than ε₂ in both, and no such range is 0.05 eV wide. Within that stretch it comes nearest at 1.64 eV, where ε is 5.6 + 17i across c and −6.1 + 23i along c."]}, "run_times": {"this_property": ["r²SCAN single point with independent-particle optics (8 atoms, 576 k-points, 63 empty bands): 27 min on 4 vCPUs (Intel Xeon)."]}}